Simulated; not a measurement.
{"formula": "CaPd6Sb", "space_group": "P4/mmm", "property": "relaxed structure and formation energy", "method": {"name": "r²SCAN", "program": "dft", "known_error": "On alloys and other crystals with few anions or none in our tests, it missed measured formation enthalpies by 0.05 eV per atom and volumes by 1.5% on average. Its competing phases and elements may have used any of our builds. Put on one zero, their energies agreed within 0.13 meV per atom in nine of ten, but about one magnetic run in fifty ended in another state."}, "notes": ["A learned potential took the relaxation's first steps, and DFT finished it. No distortion of lower symmetry was looked for, except any that an order of spins or orbitals brings, so the crystal may be unstable against one.", "The values with spin–orbit coupling rest on a further run, with no atom moved. All the others leave it out.", "The hull is built from a list of measured and predicted phases of these elements, in the same method. Most of those were relaxed by a learned potential and then loosely by DFT, which in a few left the potential's cell as it was.", "In our tests the cohesive energies of 22 transition metals missed by 0.4 eV per atom on average, and a compound carries its elements' errors in proportion.", "The states at the Fermi level are averaged over about 0.1 eV.", "A label such as Pd1 counts that element's sites, in the structure's order.", "The formation energy is relative to fcc Ca, fcc Pd (ferromagnetic in r²SCAN, unlike the real metal; the moments lower that metal by about 10 meV per Pd atom) and rhombohedral Sb.", "Our list of phases has no other structure of this formula, so none was compared."], "structure": {"cell": {"a": 4.083, "c": 7.987}, "sites": [["Ca", "1a", 0, 0, 0], ["Pd", "1c", 0.5, 0.5, 0], ["Pd", "1d", 0.5, 0.5, 0.5], ["Pd", "4i", 0, 0.5, 0.2628], ["Sb", "1b", 0, 0, 0.5]], "relaxed_in": "r²SCAN", "before_relaxation": {"source": "a calculated one from the Alexandria database", "space_group": "P4/mmm", "cell": {"a": 4.129, "c": 8.017}, "sites": [["Ca", "1a", 0, 0, 0], ["Pd", "1c", 0.5, 0.5, 0], ["Pd", "1d", 0.5, 0.5, 0.5], ["Pd", "4i", 0, 0.5, 0.2629], ["Sb", "1b", 0, 0, 0.5]]}}, "values": {"formation_energy_eV_per_atom": -0.468, "energy_above_hull_meV_per_atom": 35, "cohesive_energy_eV_per_atom": 4.12, "band_gap_eV": 0.0, "states_at_fermi_level_per_eV_per_atom": 0.4, "unenhanced_sommerfeld_coefficient_mJ_per_K2_per_mol_of_atoms": 0.95, "density_g_per_cm3": 9.98, "volume_Å3_per_atom": 16.65, "magnetic_order": "none", "formation_energy_with_spin_orbit_eV_per_atom": -0.461, "band_gap_with_spin_orbit_eV": 0.0, "states_at_fermi_level_with_spin_orbit_per_eV_per_atom": 0.41, "dimensions_of_bonding": 3, "is_polar": false, "nearest_neighbours_Å": {"Pd–Pd": 2.79, "Pd–Sb": 2.79, "Ca–Pd": 2.89}, "neighbours": {"Ca": "12 Pd (4 at 2.89 and 8 at 2.93 Å) [cuboctahedron]", "Pd1": "4 Ca at 2.89 Å and 8 Pd at 2.93 Å [cuboctahedron]", "Pd2": "8 Pd at 2.79 Å and 4 Sb at 2.89 Å [cuboctahedron]", "Pd3": "8 Pd (2 at 2.79, 4 at 2.89 and 2 at 2.93 Å), 2 Sb at 2.79 Å and 2 Ca at 2.93 Å [cuboctahedron]", "Sb": "12 Pd (8 at 2.79 and 4 at 2.89 Å) [cuboctahedron]"}, "shortest_distances_of_other_pairs_Å": {"Ca–Sb": 3.99}, "lowest_mixture_of_other_formulas": [{"formula": "Pd5Sb", "space_group": "C2/m", "share_of_atoms": 0.375, "formation_energy_eV_per_atom": -0.315, "structure_is_by_analogy": true}, {"formula": "CaPd3", "space_group": "R-3m", "share_of_atoms": 0.333, "formation_energy_eV_per_atom": -0.571, "structure_is_by_analogy": true}, {"formula": "Ca2Pd9Sb3", "space_group": "Cmcm", "share_of_atoms": 0.292, "formation_energy_eV_per_atom": -0.666, "structure_is_by_analogy": true}], "energy_above_that_mixture_meV_per_atom": 35}, "notes_on_the_results": {"notes": ["The relaxed crystal is itself among the listed phases, one from Alexandria.", "No lower state came from starting with parallel spins."]}, "run_times": {"relaxation_and_ground_state": ["The learned potential PET-MAD, first guess at the structure, which DFT may not use (8 atoms): 9 s on 4 vCPUs (AMD EPYC).", "r²SCAN single point, 5 runs (8 atoms): from 6 s (216 k-points, light settings) to 11 s (648 k-points) on 4 vCPUs (AMD EPYC), summing to 45 s.", "r²SCAN relaxation (8 atoms, 294 k-points, 4 steps): 14 s on 4 vCPUs (AMD EPYC).", "r²SCAN single point with band energies (8 atoms, 384 k-points, bands at 160 k-points): 14 s on 4 vCPUs (AMD EPYC).", "r²SCAN single point with density of states (8 atoms, 128 k-points, 1,024-point k-mesh for the density of states): 15 s on 4 vCPUs (AMD EPYC).", "r²SCAN+SOC single point with density of states (8 atoms, 128 k-points, 1,024-point k-mesh for the density of states): 17 s on 16 vCPUs (AMD EPYC).", "Together these used 11 vCPU-minutes."]}}